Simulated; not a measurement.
{"title": "an adsorbed TaF₂ taking F from the terrace, and leaving as TaF₃, on Ta(110) with 1 F on the cell's terrace", "sort": "a metal adatom's uptake of a ligand, and its desorption", "process": "chemical etching, by neutral molecules or atoms in a vacuum, with no ions, light or solvent", "equation": "*TaF₂ + *F → TaF₃(g)", "notation": "A star marks an atom or group that is bound to the metal, and (g) one molecule in the gas. The adatom is written with every ligand that touches it, whether or not that also touches the terrace.", "surface": "Ta(110), with one Ta adatom as *TaF₂, and 1 further F on the terrace in each cell (0.8 per nm²). A learned potential relaxed 240 arrangements, and DFT 3 of the lowest that have just those ligands on the adatom, a further F near it and a whole terrace. The lowest that kept those ligands and the terrace in DFT is used, and another form may be lower.", "series": [{"series": "A metal's adatom takes a ligand from the terrace and desorbs (the element that it takes: F; the atoms of that element that it already has: 2; its other ligands, which are O atoms: 0; the atoms of that element on the cell's terrace: 1)", "what_changes": "the metal and its face", "here": "Ta on Ta(110)"}, {"series": "A metal's adatom takes a ligand from the terrace and desorbs (the metal and its face: Ta on Ta(110); the atoms of that element that it already has: 2; its other ligands, which are O atoms: 0; the atoms of that element on the cell's terrace: 1)", "what_changes": "the element that it takes", "here": "F"}, {"series": "A metal's adatom takes a ligand from the terrace and desorbs (the metal and its face: Ta on Ta(110); the element that it takes: F; its other ligands, which are O atoms: 0; the atoms of that element on the cell's terrace: 1)", "what_changes": "the atoms of that element that it already has", "here": 2}, {"series": "A metal's adatom takes a ligand from the terrace and desorbs (the metal and its face: Ta on Ta(110); the element that it takes: F; the atoms of that element that it already has: 2; the atoms of that element on the cell's terrace: 1)", "what_changes": "its other ligands, which are O atoms", "here": 0}, {"series": "A metal's adatom takes a ligand from the terrace and desorbs (the metal and its face: Ta on Ta(110); the element that it takes: F; the atoms of that element that it already has: 2; its other ligands, which are O atoms: 0)", "what_changes": "the atoms of that element on the cell's terrace", "here": 1}], "method": {"slab": "The slab was cut from the bulk crystal, with 4 atomic layers. The lowest 2 are held at the bulk's places. For this record DFT relaxed all but the 32 held atoms of the slab's 68 (Ta₆₅F₃), in a periodic cell of 11.41 by 11.41 Å at 109° (1.23 nm²) that is 22.5 Å high.", "dft": "Plane-wave PAW DFT, with a cutoff of 570 eV (around which the plane waves fade out), a 3×3 mesh of k-points shifted from Γ by 0.5 and 0.5 of a step, Gaussian smearing of 0.2 eV and a dipole correction. Each gas is one molecule in a box, at the same cutoff. Structures were converged on r²SCAN+rVV10's own forces, to 0.03 eV/Å unless a doubt says otherwise, by our optimiser, in which a learned potential only chooses the next point. Each energy is then a single point with a search for lower electronic states, magnetic ones included. The values in rev-vdW-DF2 and RPBE are such single points on r²SCAN+rVV10's structures, and not those methods' own minima or saddles. RPBE has no dispersion term, so can put a state that dispersion binds, as it does a large adsorbed molecule, far too high. The values on a finer k-mesh are single points on the same structures.", "search": "Paths were searched with the potential PET-MAD (PET-MAD-S 1.6, learned from r²SCAN without spin), with D3(BJ) added. From 2 choices of reacting atoms it relaxed 97 poses with the bonds half made, tried to climb from 7 of them to saddles, and drove the bonds from 10 other starts, and found 15 paths, repeats included. The choices were of these sorts: with F pulled along the terrace; with F pulled off the terrace. 7 of the lowest paths were then tried in DFT. The record gives the lowest, preferring those without side reactions. Each saddle has a negative curvature in DFT, and was followed down on both sides. A lower path, or another reaction altogether, may exist. Beside those counts, a second search from 26 new starts, with another learned potential, offered DFT two further paths. The path that is given came from it. A further search with the first potential set a terrace's F down all around the group, and pulled it in from 6 places where it came to rest. That gave no path, or none that looked clearly better, for DFT to follow. Lastly, a learned potential tried 244 hops, turns and uptakes, in search of a lower route, with any minima that the terrace's symmetry or an exchange of like atoms relates taken as one. That gave none.", "zero_point_terms": "They are harmonic, from the vibrations of 9 atoms at and around the reacting bonds, with all the others held.", "warnings": "The optimiser's points go through the program's interface for dynamics, which can warn of a trajectory's energy whenever the search jumps to an unrelated structure. A real change of electronic state at a given structure shows against its single point, and is then listed as a doubt."}, "known_errors": ["This sort of step hasn't been checked against measurements. In a related check of 14 measured bonds of H, O, Cl and I atoms to metals, r²SCAN+rVV10 overbound by a mean 12% (28% in the four with a halogen), where RPBE erred by 5%.", "In 25 such steps whose site and path were searched again, from other seeds and harder, the barrier moved by a mean 0.09 eV (16%). It fell by 0.1 to 0.2 eV in four, and rose by 0.1 to 0.5 eV in six. ", "Energies are electronic ones, extrapolated to no smearing, with no zero-point, thermal or entropy terms and no spin–orbit coupling. They hold for this slab and coverage, and the slab's size wasn't varied for this case.", "The adatom stands for one that a step edge, an ion or earlier etching has supplied, and the cost of making it isn't included. Real metals often etch through a thicker reacted layer, or as dimers and trimers, which weren't calculated."], "doubts": ["Some of these results are doubtful; see the notes after them."], "reacting_bonds": {"mechanism_searched": "The adatom binds one more F, which may also stay bound to the terrace. The path ends at the adsorbed TaF₃, if that has a minimum, and the desorption is then given only as an energy.", "bonds_to_form": ["Ta65–F68"], "bonds_free_to_break_or_stay": ["Ta52–F68", "Ta53–F68"]}, "outcome": "Three saddles were found on the path. The step's largest rise is from the surface before the step to the products apart. At the path's end the new ligand is on 1 terrace atom.", "values": [{"quantity": "barrier", "definition": "The energy of saddle 3 less that of the surface before the step. It's the path's largest rise from a minimum to a later saddle.", "eV": {"r²SCAN+rVV10": 1.02, "rev-vdW-DF2": 0.89, "RPBE": 0.87, "r²SCAN+rVV10 on a finer k-mesh": 1.03}, "agreement": "The slab's 2 methods with dispersion span 0.13 eV, or 13% of r²SCAN+rVV10's value.", "zero_point_term_to_add_eV": {"r²SCAN+rVV10": -0.02}}, {"quantity": "reverse barrier", "definition": "The energy of saddle 3 less that of the path's end. It's the largest such rise on the way back from the path's end, from a minimum that has the new bond, and before any clearly lower one that lacks it.", "eV": {"r²SCAN+rVV10": 0.15, "rev-vdW-DF2": 0.15, "RPBE": 0.23, "r²SCAN+rVV10 on a finer k-mesh": 0.14}, "agreement": "The slab's 2 methods with dispersion span 0.00 eV, or 0% of r²SCAN+rVV10's value.", "zero_point_term_to_add_eV": {"r²SCAN+rVV10": -0.01}}, {"quantity": "largest rise", "definition": "Each method's own largest rise from one state to a later one, between the reactants and the products, among the states that it calculated. In r²SCAN+rVV10 it's from the surface before the step to the products apart.", "eV": {"r²SCAN+rVV10": 4.73, "rev-vdW-DF2": 4.02, "RPBE": 2.89, "r²SCAN+rVV10 on a finer k-mesh": 4.73}, "agreement": "The slab's 2 methods with dispersion span 0.71 eV, or 15% of r²SCAN+rVV10's value.", "zero_point_term_to_add_eV": {"r²SCAN+rVV10": -0.04}}, {"quantity": "reaction energy", "definition": "The energy of the products apart less that of the surface before the step. It's negative where the step releases energy. The surface after was relaxed from this path's end, and may not be in its lowest form.", "eV": {"r²SCAN+rVV10": 4.73, "rev-vdW-DF2": 4.02, "RPBE": 2.89, "r²SCAN+rVV10 on a finer k-mesh": 4.73}, "agreement": "The slab's 2 methods with dispersion agree on the sign, and span 0.71 eV, or 15% of r²SCAN+rVV10's value. RPBE, without dispersion, has the same sign as r²SCAN+rVV10.", "zero_point_term_to_add_eV": {"r²SCAN+rVV10": -0.04}}, {"quantity": "reaction energy before anything leaves", "definition": "The energy of the path's end less that of the surface before the step. The path's end may not be the adsorbed product's lowest form.", "eV": {"r²SCAN+rVV10": 0.87, "rev-vdW-DF2": 0.74, "RPBE": 0.64, "r²SCAN+rVV10 on a finer k-mesh": 0.89}, "agreement": "The slab's 2 methods with dispersion agree on the sign, and span 0.13 eV, or 15% of r²SCAN+rVV10's value. RPBE, without dispersion, has the same sign as r²SCAN+rVV10.", "zero_point_term_to_add_eV": {"r²SCAN+rVV10": -0.01}}, {"quantity": "desorption energy of what leaves", "definition": "The energy of the products apart less that of the path's end. It includes the surface's relaxation afterwards, and no barrier to it was searched for. The path's end may not be the adsorbed product's lowest form.", "eV": {"r²SCAN+rVV10": 3.86, "rev-vdW-DF2": 3.27, "RPBE": 2.25, "r²SCAN+rVV10 on a finer k-mesh": 3.84}, "agreement": "The slab's 2 methods with dispersion agree on the sign, and span 0.59 eV, or 15% of r²SCAN+rVV10's value. RPBE, without dispersion, has the same sign as r²SCAN+rVV10.", "zero_point_term_to_add_eV": {"r²SCAN+rVV10": -0.03}}, {"quantity": "reaction energy to the lowest adsorbed product found", "definition": "The energy of the lowest adsorbed product of a separate search, to which no path was calculated, less that of the surface before the step. In it the adatom is on 4 terrace atoms, and has F at 1.90 Å (clear of the terrace), F at 2.04 Å (on 1 terrace atom) and F at 2.04 Å (on 1 terrace atom).", "eV": {"r²SCAN+rVV10": 0.77, "rev-vdW-DF2": 0.54, "RPBE": 0.29, "r²SCAN+rVV10 on a finer k-mesh": 0.77}, "agreement": "The slab's 2 methods with dispersion agree on the sign, and span 0.23 eV, or 30% of r²SCAN+rVV10's value. RPBE, without dispersion, has the same sign as r²SCAN+rVV10."}, {"quantity": "desorption energy from the lowest adsorbed product found", "definition": "The energy of the products apart less that of this adsorbed product. No barrier to it was searched for.", "eV": {"r²SCAN+rVV10": 3.97, "rev-vdW-DF2": 3.47, "RPBE": 2.6, "r²SCAN+rVV10 on a finer k-mesh": 3.97}, "agreement": "The slab's 2 methods with dispersion agree on the sign, and span 0.50 eV, or 13% of r²SCAN+rVV10's value. RPBE, without dispersion, has the same sign as r²SCAN+rVV10."}], "rate_constants": {"about": "log₁₀ of rates in s⁻¹ over one saddle at one site, by harmonic transition-state theory. Each takes its method's energies, and r²SCAN+rVV10's quantum vibrations of the atoms that the zero-point terms cover, with those under 50 cm⁻¹ raised to that. The spread is that of the methods with dispersion. It isn't the whole error, since tunnelling, other paths, anharmonic motion and the other atoms' entropy are left out. None is given where a barrier is too low for the theory, or from a molecule that the method binds by under 3kT. They haven't been checked against measurements, and aren't rates of growth or etching.", "tables": [{"of": "From the surface before the step over saddle 3. The products lie above this saddle, so the whole step can be far slower.", "rates": [{"celsius": 25, "log10_per_second": {"r²SCAN+rVV10": -4.2, "rev-vdW-DF2": -2.0, "RPBE": -1.6}, "spread_in_decades": 2.2}, {"celsius": 250, "log10_per_second": {"r²SCAN+rVV10": 3.2, "rev-vdW-DF2": 4.5, "RPBE": 4.7}, "spread_in_decades": 1.3}, {"celsius": 600, "log10_per_second": {"r²SCAN+rVV10": 7.1, "rev-vdW-DF2": 7.9, "RPBE": 8.0}, "spread_in_decades": 0.8}]}, {"of": "Backwards from the path's end over saddle 3.", "rates": [{"celsius": 25, "log10_per_second": {"r²SCAN+rVV10": 10.0, "rev-vdW-DF2": 10.0, "RPBE": 8.7}, "spread_in_decades": 0.0}, {"celsius": 250, "log10_per_second": {"r²SCAN+rVV10": 11.1, "rev-vdW-DF2": 11.1, "RPBE": 10.3}, "spread_in_decades": 0.0}, {"celsius": 600, "log10_per_second": {"r²SCAN+rVV10": 11.6, "rev-vdW-DF2": 11.7, "RPBE": 11.2}, "spread_in_decades": 0.1}]}]}, "states": {"about": "All of these are r²SCAN+rVV10's, unless a key names another method. An atom's number is its place in the cell, and a bonded neighbour is any atom within about 1.3 times the sum of the covalent radii, which at a saddle can be a mere contact. Energies count from the surface before the step, with any arriving gas far away. An imaginary wavenumber is from DFT's curvature along a direction that the optimiser's model gave, so its size is a lower limit. Where a molecule has no bound empty level, its LUMO is a state of its box. A d band's centre is taken from 10 eV below the Fermi level to 5 eV above. The dipole is the whole cell's, and is positive where its positive end is on top.", "in_order": [{"state": "the surface before the step", "is": "a minimum", "energy_eV": 0.0, "lengths_Å": {"Ta65–F68": 4.42, "Ta52–F68": 2.2, "Ta53–F68": 2.2}, "bonded_neighbours_Å": {"Ta52": "F68 2.20, 10 Ta at 2.76 to 3.39", "Ta53": "F68 2.20, 10 Ta at 2.75 to 3.39", "Ta65": "F67 2.00, F66 2.01, Ta50 2.65, Ta61 2.65, Ta49 2.89, Ta62 2.89", "F68": "Ta52 2.20, Ta53 2.20, Ta49 2.28"}, "bader_charges_e": {"Ta52": 0.12, "Ta53": 0.12, "Ta65": 0.72, "F68": -0.79}, "work_function_eV": 4.53, "d_band_centres_from_the_fermi_level_eV": {"Ta52": 0.6, "Ta53": 0.6, "Ta65": 0.63}, "dipole_e_Å": 0.34}, {"state": "the path's start", "is": "a minimum", "energy_eV": 0.0, "lengths_Å": {"Ta65–F68": 4.42, "Ta52–F68": 2.2, "Ta53–F68": 2.2}}, {"state": "saddle 1", "is": "a saddle", "energy_eV": 0.35, "lengths_Å": {"Ta65–F68": 3.98, "Ta52–F68": 2.05, "Ta53–F68": 3.35}, "angles_deg": {"Ta52–F68–Ta65": 135, "Ta53–F68–Ta65": 98}, "imaginary_wavenumber_per_cm": 78, "bonded_neighbours_Å": {"Ta52": "F68 2.05, 10 Ta at 2.71 to 3.44", "Ta53": "10 Ta at 2.72 to 3.44", "Ta65": "F66 1.97, F67 2.00, Ta50 2.64, Ta61 2.68, Ta62 2.89, Ta49 2.93", "F68": "Ta52 2.05, Ta49 2.13"}, "bader_charges_e": {"Ta52": 0.27, "Ta53": -0.12, "Ta65": 0.76, "F68": -0.76}, "work_function_eV": 4.58, "dipole_e_Å": 0.3}, {"state": "intermediate 1", "is": "a minimum", "energy_eV": 0.06, "lengths_Å": {"Ta65–F68": 3.8, "Ta52–F68": 2.16, "Ta53–F68": 4.07}, "other_bonds_since_the_reactants": "Ta64–F68 formed"}, {"state": "saddle 2", "is": "a saddle", "energy_eV": 0.61, "lengths_Å": {"Ta65–F68": 3.17, "Ta52–F68": 3.1, "Ta53–F68": 4.72}, "angles_deg": {"Ta52–F68–Ta65": 128, "Ta53–F68–Ta65": 84}, "imaginary_wavenumber_per_cm": 70, "bonded_neighbours_Å": {"Ta52": "10 Ta at 2.74 to 3.31", "Ta53": "10 Ta at 2.77 to 3.31", "Ta65": "F66 1.99, F67 2.00, Ta50 2.59, Ta61 2.72, Ta62 2.89, Ta49 3.02", "F68": "Ta64 2.05, Ta49 2.37, Ta61 2.48"}, "bader_charges_e": {"Ta52": -0.09, "Ta53": -0.11, "Ta65": 0.78, "F68": -0.78}, "work_function_eV": 4.55, "dipole_e_Å": 0.32, "other_bonds_since_the_reactants": "Ta61–F68 and Ta64–F68 formed"}, {"state": "intermediate 2", "is": "a minimum", "energy_eV": 0.2, "lengths_Å": {"Ta65–F68": 3.63, "Ta52–F68": 4.49, "Ta53–F68": 5.83}, "bonded_neighbours_Å": {"Ta52": "10 Ta at 2.78 to 3.32", "Ta53": "10 Ta at 2.77 to 3.32", "Ta65": "F66 2.01, F67 2.01, Ta50 2.62, Ta61 2.66, Ta62 2.90, Ta49 2.94", "F68": "Ta64 2.18, Ta60 2.21, Ta61 2.26"}, "bader_charges_e": {"Ta52": -0.14, "Ta53": -0.16, "Ta65": 0.72, "F68": -0.8}, "work_function_eV": 4.52, "dipole_e_Å": 0.35, "other_bonds_since_the_reactants": "Ta60–F68, Ta61–F68 and Ta64–F68 formed, and Ta49–F68 parted"}, {"state": "saddle 3", "is": "a saddle", "energy_eV": 1.02, "lengths_Å": {"Ta65–F68": 2.18, "Ta52–F68": 4.35, "Ta53–F68": 5.77}, "angles_deg": {"Ta52–F68–Ta65": 104, "Ta53–F68–Ta65": 69}, "imaginary_wavenumber_per_cm": 110, "bonded_neighbours_Å": {"Ta52": "10 Ta at 2.77 to 3.36", "Ta53": "10 Ta at 2.75 to 3.36", "Ta65": "F67 1.99, F66 2.05, F68 2.18, Ta61 2.62, Ta50 2.73, Ta62 2.95, Ta49 2.97", "F68": "Ta61 2.17, Ta65 2.18"}, "bader_charges_e": {"Ta52": -0.12, "Ta53": -0.16, "Ta65": 1.03, "F68": -0.78}, "work_function_eV": 4.59, "dipole_e_Å": 0.3, "other_bonds_since_the_reactants": "Ta61–F68 formed, and Ta49–F68 parted"}, {"state": "the path's end", "is": "a minimum", "energy_eV": 0.87, "lengths_Å": {"Ta65–F68": 2.03, "Ta52–F68": 5.22, "Ta53–F68": 6.03}, "bonded_neighbours_Å": {"Ta52": "10 Ta at 2.78 to 3.32", "Ta53": "10 Ta at 2.78 to 3.32", "Ta65": "F67 2.02, F66 2.02, F68 2.03, Ta50 2.66, Ta61 2.71, Ta62 2.96, Ta49 2.96", "F68": "Ta65 2.03, Ta61 2.17"}, "bader_charges_e": {"Ta52": -0.13, "Ta53": -0.15, "Ta65": 1.14, "F68": -0.73}, "work_function_eV": 4.58, "dipole_e_Å": 0.3, "other_bonds_since_the_reactants": "Ta61–F68 formed, and Ta49–F68 parted"}, {"state": "the surface after the step", "is": "a minimum", "bonded_neighbours_Å": {"Ta52": "10 Ta at 2.78 to 3.29", "Ta53": "10 Ta at 2.78 to 3.30"}, "bader_charges_e": {"Ta52": -0.13, "Ta53": -0.13}, "work_function_eV": 4.98, "dipole_e_Å": 0.04}, {"state": "the leaving gas", "is": "a molecule of TaF₃", "lengths_Å": {"Ta65–F68": 1.83}, "bonded_neighbours_Å": {"Ta65": "F67 1.83, F68 1.83, F66 1.83", "F68": "Ta65 1.83"}, "bader_charges_e": {"Ta65": 2.0, "F68": -0.67}, "homo_lumo_gap_eV": {"r²SCAN+rVV10": 2.13}}]}, "structures": {"about": "Positions in Å of the reacting groups and the atoms that hold them, with the vacuum along +z. The minima and saddles are r²SCAN+rVV10's. The slab is periodic in its plane, so two bonded atoms may be printed a cell apart.", "the path's start": "Ta49 3.74 5.42 13.20; Ta50 2.84 8.13 12.83; Ta52 4.75 2.63 12.92; Ta53 6.71 5.40 12.92; Ta61 0.89 5.37 12.83; Ta62 -0.07 8.12 13.12; Ta64 1.91 2.70 12.87; Ta65 1.82 6.78 14.87; F66 3.42 5.65 15.30; F67 0.21 7.92 15.25; F68 5.39 4.26 14.26", "saddle 1": "Ta49 3.78 5.44 13.23; Ta50 2.84 8.17 12.80; Ta52 4.81 2.54 12.91; Ta53 6.79 5.37 12.88; Ta61 0.93 5.39 12.85; Ta62 -0.08 8.13 13.11; Ta64 1.82 2.67 12.90; Ta65 1.84 6.88 14.88; F66 3.46 5.88 15.38; F67 0.21 7.98 15.25; F68 4.30 3.79 14.46", "saddle 2": "Ta49 3.84 5.45 13.17; Ta50 2.89 8.16 12.76; Ta52 4.81 2.63 12.88; Ta53 6.68 5.37 12.89; Ta61 0.94 5.41 12.95; Ta62 -0.07 8.09 13.11; Ta64 1.83 2.60 12.89; Ta65 1.94 7.04 14.89; F66 3.53 5.90 15.29; F67 0.29 8.09 15.25; F68 2.41 3.95 14.32", "saddle 3": "Ta49 3.97 5.44 13.12; Ta50 2.87 8.09 12.81; Ta52 4.79 2.64 12.88; Ta53 6.74 5.38 12.88; Ta61 0.90 5.35 12.82; Ta62 0.00 8.05 13.15; Ta64 1.92 2.60 12.93; Ta65 1.89 6.62 14.89; F66 3.59 5.50 15.18; F67 0.38 7.85 15.30; F68 1.35 4.52 14.78", "the path's end": "Ta49 3.86 5.42 13.16; Ta50 2.89 8.13 12.75; Ta52 4.79 2.66 12.90; Ta53 6.70 5.38 12.89; Ta61 0.94 5.37 13.00; Ta62 0.02 8.13 13.15; Ta64 1.93 2.67 12.84; Ta65 2.03 6.91 14.95; F66 3.56 5.63 15.27; F67 0.31 7.93 15.27; F68 0.87 5.26 15.17"}, "notes_on_the_results": {"doubts": ["The single point of the leaving gas has a force of 0.37 eV/Å, where the run that made its structure had 0.01."]}, "run_times": ["search for an adatom's site with the learned potential PET-MAD and D3(BJ), 2 runs (68 atoms): 329 to 361 s each on 16 vCPUs (Intel Xeon).", "r²SCAN+rVV10 relaxation, with the learned potential PET-MAD choosing the steps, 8 runs (64 to 68 atoms): 234 to 1,104 s each on 16 vCPUs (AMD EPYC, AMD EPYC 9755, AMD EPYC 9R45, Intel Xeon).", "r²SCAN+rVV10 single point, with a search for lower electronic states, 15 runs (64 to 68 atoms): 1,865 to 7,304 s each on 16 vCPUs (AMD EPYC, AMD EPYC 9755, Intel Xeon, Intel Xeon Platinum 8375C).", "r²SCAN+rVV10 relaxations of a molecule in the DFT code, from several shapes and spins (4 atoms): 2,294 s on 8 vCPUs (Intel Xeon).", "search for the step's paths with the learned potential PET-MAD and D3(BJ) (68 atoms): 1,339 s on 16 vCPUs (AMD EPYC).", "starts for a second search with the learned potential PET-MAD and D3(BJ) (68 atoms): 216 s on 8 vCPUs (AMD EPYC).", "searches for saddles and their ends with a learned potential, and not DFT, 6 runs (68 atoms): 19 to 105 s each on one shared H100.", "single points on a second search's paths with the learned potential PET-MAD and D3(BJ) (68 atoms): 54 s on 4 vCPUs (Intel Xeon).", "r²SCAN+rVV10 search for saddles and their ends in the DFT code, with the learned potential PET-MAD choosing the steps (68 atoms): 17,794 s on 16 vCPUs (Intel Xeon).", "r²SCAN+rVV10 relaxation of a molecule in the DFT code, with the learned potential PET-MAD choosing the steps, 2 runs (4 atoms): 47 to 93 s each on 8 vCPUs (Intel Xeon).", "r²SCAN+rVV10 single point of a molecule in the DFT code, with a search for lower electronic states, 3 runs (4 atoms): 520 to 581 s each on 8 vCPUs (AMD EPYC 9755).", "rev-vdW-DF2 single point of a molecule in the DFT code, with a search for lower electronic states (4 atoms): 36 s on 8 vCPUs (AMD EPYC 9755).", "RPBE single point of a molecule in the DFT code, with a search for lower electronic states (4 atoms): 21 s on 8 vCPUs (AMD EPYC 9755).", "rev-vdW-DF2 single point, with a search for lower electronic states, 3 runs (68 atoms): 1,282 to 1,394 s each on 16 vCPUs (Intel Xeon).", "RPBE single point, with a search for lower electronic states, 3 runs (68 atoms): 907 to 1,613 s each on 16 vCPUs (AMD EPYC, Intel Xeon, Intel Xeon Platinum 8375C).", "a run of the DFT code that needed more memory, 4 runs (68 atoms): 520 to 1,726 s each on 32 vCPUs (AMD EPYC, Intel Xeon).", "r²SCAN+rVV10 single point, with a search for lower electronic states, 3 runs (68 atoms): 1,773 to 3,152 s each on 60 vCPUs (AMD EPYC).", "rev-vdW-DF2 single points on 5 structures in the DFT code, with a search for lower electronic states (68 atoms): 5,999 s on 16 vCPUs (Intel Xeon 6975P-C).", "RPBE single points on 5 structures in the DFT code, with a search for lower electronic states (68 atoms): 3,273 s on 16 vCPUs (AMD EPYC).", "r²SCAN+rVV10 single points on 5 structures in the DFT code, with a search for lower electronic states (68 atoms): 7,855 s on 60 vCPUs (AMD EPYC).", "r²SCAN+rVV10 force constants by finite differences in the DFT code, 7 runs (64 to 68 atoms): 3,383 to 10,032 s each on 16 vCPUs (AMD EPYC, AMD EPYC 9755, Intel Xeon).", "r²SCAN+rVV10 force constants by finite differences in the DFT code (4 atoms): 100 s on 8 vCPUs (Intel Xeon).", "search for paths from an adatom's other sides with the learned potential PET-MAD and D3(BJ) (68 atoms): 915 s on 16 vCPUs (AMD EPYC).", "relaxations with a learned potential, and not DFT (68 atoms): 1 s on one shared H100."]}